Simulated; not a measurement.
{"formula": "Pb2SmAl3O8", "space_group": "Pn-3m", "property": "infrared spectrum", "method": {"name": "r²SCAN, from the harmonic vibrations at Γ and the Born charges", "program": "our DFT code", "known_error": "In our tests of r²SCAN on 200 measured infrared and Raman lines of 41 crystals, half of the frequencies were within 1.6% and nine in ten within 7%, soft ones worst, but no intensity was compared with a measurement; none of those tests used our PAW files with 4f in the core."}, "notes": ["Only a few kinds of bond are examined in naming a mode's motion, so it may also stretch others.", "The lines are at their harmonic, transverse frequencies. Stability away from Γ wasn't calculated. Intensities are areas, averaged over directions and for a mole of the formula as it's written. A relative one has the largest as 100, and is null where symmetry forbids the line. Only the main shares of the kinetic energy are given.", "The values leave out spin–orbit coupling.", "The remaining notes are on the crystal's structure and ground state.", "Sm is calculated as trivalent, with its 4f electrons held in the core, so their moment and levels are left out. Its PAW file is pslibrary's, regenerated with an added f projector that was set by agreement with VASP.", "Sm's empty 4f level may really lie below the conduction band, and narrow the gap.", "The gap in r²SCAN is usually too narrow, unless a real 4f level lies inside it.", "With spin–orbit coupling a gap in r²SCAN is usually too narrow, so it needn't be nearer the real one than the gap without.", "The ground state's values with spin–orbit coupling are our DFT code's without it, plus the changes that VASP finds in r²SCAN, since our DFT code can't add it with our PAW files that hold 4f electrons in the core."], "caution": "The crystal's structure or ground state is in some doubt; see the notes after the results.", "values": {"infrared_active_lines": 13, "strongest_line_cm-1": 336, "its_intensity_km_per_mol": 4530, "total_intensity_km_per_mol": 9698, "highest_polar_longitudinal_frequency_cm-1": 945, "lines": [{"frequency_cm-1": 39, "symmetry": "T1u", "relative_intensity": 0, "raman_active": false, "kinetic_energy": "O 39%, Sm 33%, Pb 22%"}, {"frequency_cm-1": 49, "symmetry": "T2u", "relative_intensity": null, "raman_active": false, "kinetic_energy": "Pb 88%"}, {"frequency_cm-1": 49, "symmetry": "T2g", "relative_intensity": null, "raman_active": true, "kinetic_energy": "Pb 89%"}, {"frequency_cm-1": 52, "symmetry": "T1g", "relative_intensity": null, "raman_active": false, "kinetic_energy": "Pb 96%"}, {"frequency_cm-1": 64, "symmetry": "A2u", "relative_intensity": null, "raman_active": false, "kinetic_energy": "O 84%"}, {"frequency_cm-1": 65, "symmetry": "T1u", "relative_intensity": 3, "raman_active": false, "kinetic_energy": "O 55%, Pb 24%, Al 17%"}, {"frequency_cm-1": 75, "symmetry": "Eu", "relative_intensity": null, "raman_active": false, "kinetic_energy": "Pb 81%, Sm 19%"}, {"frequency_cm-1": 81, "symmetry": "Eg", "relative_intensity": null, "raman_active": true, "kinetic_energy": "Pb 100%"}, {"frequency_cm-1": 89, "symmetry": "T1u", "relative_intensity": 0, "raman_active": false, "kinetic_energy": "Pb 72%, Sm 19%"}, {"frequency_cm-1": 97, "symmetry": "T1g", "relative_intensity": null, "raman_active": false, "kinetic_energy": "O 70%, Al 28%"}, {"frequency_cm-1": 99, "symmetry": "T2g", "relative_intensity": null, "raman_active": true, "kinetic_energy": "O 84%"}, {"frequency_cm-1": 109, "symmetry": "T2u", "relative_intensity": null, "raman_active": false, "kinetic_energy": "Sm 88%"}, {"frequency_cm-1": 110, "symmetry": "T2g", "relative_intensity": null, "raman_active": true, "kinetic_energy": "Pb 97%"}, {"frequency_cm-1": 121, "symmetry": "T1u", "relative_intensity": 15, "raman_active": false, "kinetic_energy": "Sm 49%, O 38%"}, {"frequency_cm-1": 125, "symmetry": "A2u", "relative_intensity": null, "raman_active": false, "kinetic_energy": "Pb 68%, Sm 21%"}, {"frequency_cm-1": 126, "symmetry": "Eu", "relative_intensity": null, "raman_active": false, "kinetic_energy": "Sm 79%, Pb 19%"}, {"frequency_cm-1": 149, "symmetry": "A1g", "relative_intensity": null, "raman_active": true, "kinetic_energy": "Pb 99%"}, {"frequency_cm-1": 163, "symmetry": "T1u", "relative_intensity": 0, "raman_active": false, "kinetic_energy": "Sm 61%, Pb 22%, O 17%"}, {"frequency_cm-1": 163, "symmetry": "T2u", "relative_intensity": null, "raman_active": false, "kinetic_energy": "O 75%, Al 25%"}, {"frequency_cm-1": 178, "symmetry": "A2u", "relative_intensity": null, "raman_active": false, "kinetic_energy": "Sm 60%, Pb 30%"}, {"frequency_cm-1": 188, "symmetry": "T1g", "relative_intensity": null, "raman_active": false, "kinetic_energy": "O 57%, Al 43%"}, {"frequency_cm-1": 192, "symmetry": "T2g", "relative_intensity": null, "raman_active": true, "kinetic_energy": "O 84%, Al 15%"}, {"frequency_cm-1": 197, "symmetry": "A2g", "relative_intensity": null, "raman_active": false, "kinetic_energy": "Al 76%, O 24%"}, {"frequency_cm-1": 214, "symmetry": "Eg", "relative_intensity": null, "raman_active": true, "kinetic_energy": "O 100%"}, {"frequency_cm-1": 220, "symmetry": "T1u", "relative_intensity": 0, "raman_active": false, "kinetic_energy": "O 83%"}, {"frequency_cm-1": 244, "symmetry": "T2u", "relative_intensity": null, "raman_active": false, "kinetic_energy": "O 91%"}, {"frequency_cm-1": 257, "symmetry": "Eu", "relative_intensity": null, "raman_active": false, "kinetic_energy": "O 99%"}, {"frequency_cm-1": 263, "symmetry": "T2u", "relative_intensity": null, "raman_active": false, "kinetic_energy": "O 76%, Al 23%"}, {"frequency_cm-1": 265, "symmetry": "T1g", "relative_intensity": null, "raman_active": false, "kinetic_energy": "O 95%"}, {"frequency_cm-1": 276, "symmetry": "T1u", "relative_intensity": 1, "raman_active": false, "kinetic_energy": "O 98%"}, {"frequency_cm-1": 280, "symmetry": "T2g", "relative_intensity": null, "raman_active": true, "kinetic_energy": "O 92%"}, {"frequency_cm-1": 303, "symmetry": "Eg", "relative_intensity": null, "raman_active": true, "kinetic_energy": "O 100%"}, {"frequency_cm-1": 312, "symmetry": "Eu", "relative_intensity": null, "raman_active": false, "kinetic_energy": "Al 63%, O 37%"}, {"frequency_cm-1": 313, "symmetry": "A1g", "relative_intensity": null, "raman_active": true, "kinetic_energy": "O 100%"}, {"frequency_cm-1": 318, "symmetry": "Eu", "relative_intensity": null, "raman_active": false, "kinetic_energy": "O 84%, Al 15%"}, {"frequency_cm-1": 331, "symmetry": "T1g", "relative_intensity": null, "raman_active": false, "kinetic_energy": "O 67%, Al 33%"}, {"frequency_cm-1": 336, "symmetry": "T1u", "relative_intensity": 100, "raman_active": false, "kinetic_energy": "O 84%"}, {"frequency_cm-1": 353, "symmetry": "T2g", "relative_intensity": null, "raman_active": true, "kinetic_energy": "O 90%"}, {"frequency_cm-1": 376, "symmetry": "T1g", "relative_intensity": null, "raman_active": false, "kinetic_energy": "Al 52%, O 48%"}, {"frequency_cm-1": 380, "symmetry": "T2u", "relative_intensity": null, "raman_active": false, "kinetic_energy": "O 64%, Al 36%"}, {"frequency_cm-1": 384, "symmetry": "T1u", "relative_intensity": 2, "raman_active": false, "kinetic_energy": "O 68%, Al 31%"}, {"frequency_cm-1": 388, "symmetry": "T2g", "relative_intensity": null, "raman_active": true, "kinetic_energy": "O 84%"}, {"frequency_cm-1": 397, "symmetry": "Eg", "relative_intensity": null, "raman_active": true, "kinetic_energy": "O 96%"}, {"frequency_cm-1": 401, "symmetry": "Eu", "relative_intensity": null, "raman_active": false, "kinetic_energy": "O 98%"}, {"frequency_cm-1": 410, "symmetry": "T1u", "relative_intensity": 2, "raman_active": false, "kinetic_energy": "O 95%"}, {"frequency_cm-1": 414, "symmetry": "A2u", "relative_intensity": null, "raman_active": false, "kinetic_energy": "O 97%"}, {"frequency_cm-1": 430, "symmetry": "A1g", "relative_intensity": null, "raman_active": true, "kinetic_energy": "O 100%"}, {"frequency_cm-1": 483, "symmetry": "T2g", "relative_intensity": null, "raman_active": true, "kinetic_energy": "O 91%"}, {"frequency_cm-1": 486, "symmetry": "Eg", "relative_intensity": null, "raman_active": true, "kinetic_energy": "Al 87%"}, {"frequency_cm-1": 489, "symmetry": "A2u", "relative_intensity": null, "raman_active": false, "kinetic_energy": "O 96%"}, {"frequency_cm-1": 502, "symmetry": "T2u", "relative_intensity": null, "raman_active": false, "kinetic_energy": "Al 65%, O 34%"}, {"frequency_cm-1": 544, "symmetry": "A1g", "relative_intensity": null, "raman_active": true, "kinetic_energy": "O 100%"}, {"frequency_cm-1": 546, "symmetry": "T2g", "relative_intensity": null, "raman_active": true, "kinetic_energy": "O 54%, Al 45%"}, {"frequency_cm-1": 558, "symmetry": "A2u", "relative_intensity": null, "raman_active": false, "kinetic_energy": "Al 97%"}, {"frequency_cm-1": 572, "symmetry": "T1u", "relative_intensity": 11, "raman_active": false, "kinetic_energy": "Al 89%"}, {"frequency_cm-1": 589, "symmetry": "T1g", "relative_intensity": null, "raman_active": false, "kinetic_energy": "Al 92%", "motion": "stretches Al–O"}, {"frequency_cm-1": 661, "symmetry": "T1u", "relative_intensity": 6, "raman_active": false, "kinetic_energy": "Al 84%, O 16%", "motion": "stretches Al–O"}, {"frequency_cm-1": 668, "symmetry": "T2g", "relative_intensity": null, "raman_active": true, "kinetic_energy": "Al 72%, O 27%", "motion": "stretches Al–O"}, {"frequency_cm-1": 855, "symmetry": "A2g", "relative_intensity": null, "raman_active": false, "kinetic_energy": "O 76%, Al 24%", "motion": "stretches Al–O"}, {"frequency_cm-1": 874, "symmetry": "T1g", "relative_intensity": null, "raman_active": false, "kinetic_energy": "O 76%, Al 24%", "motion": "stretches Al–O"}, {"frequency_cm-1": 897, "symmetry": "T1u", "relative_intensity": 74, "raman_active": false, "kinetic_energy": "O 75%, Al 25%", "motion": "stretches Al–O"}, {"frequency_cm-1": 916, "symmetry": "T2u", "relative_intensity": null, "raman_active": false, "kinetic_energy": "O 78%, Al 22%", "motion": "stretches Al–O"}, {"frequency_cm-1": 929, "symmetry": "Eu", "relative_intensity": null, "raman_active": false, "kinetic_energy": "O 80%, Al 20%", "motion": "stretches Al–O"}, {"frequency_cm-1": 936, "symmetry": "A1u", "relative_intensity": null, "raman_active": false, "kinetic_energy": "O 100%", "motion": "stretches Al–O"}, {"frequency_cm-1": 949, "symmetry": "T1g", "relative_intensity": null, "raman_active": false, "kinetic_energy": "O 75%, Al 25%", "motion": "stretches Al–O"}, {"frequency_cm-1": 950, "symmetry": "Eg", "relative_intensity": null, "raman_active": true, "kinetic_energy": "O 91%", "motion": "stretches Al–O"}, {"frequency_cm-1": 983, "symmetry": "T2g", "relative_intensity": null, "raman_active": true, "kinetic_energy": "O 80%, Al 20%", "motion": "stretches Al–O"}, {"frequency_cm-1": 985, "symmetry": "T2u", "relative_intensity": null, "raman_active": false, "kinetic_energy": "O 79%, Al 21%", "motion": "stretches Al–O"}]}, "structure": {"origin_choice": 2, "cell": {"a": 9.506}, "sites": [["Pb", "8e", 0.3832, 0.3832, 0.3832], ["Sm", "4b", 0, 0, 0], ["Al", "12f", 0.5, 0.25, 0.75], ["O", "8e", 0.1404, 0.1404, 0.1404], ["O", "24k", 0.0928, 0.0928, 0.7642]], "relaxed_in": "r²SCAN", "starting_structure": "a measured one from the Crystallography Open Database"}, "ground_state": {"method": "r²SCAN", "program": "our DFT code", "energy_above_hull_meV_per_atom": 18, "magnetic_order_without_4f_moments": "none"}, "notes_on_the_results": {"notes": ["By symmetry, the optical modes are 4A1g + 6Eg + 11T2g, seen in Raman spectra alone; 13T1u, seen in infrared spectra alone; and A1u + 2A2g + 6A2u + 7Eu + 9T1g + 9T2u, seen in neither.", "The Born charges, as means over directions and each element's atoms, are 2.69 for Pb, 4.04 for Sm, 2.58 for Al and −2.15 for O. A line's dipole needn't follow from the mean Born charges, since their principal values run from 2.21 to 3.67 for Pb, from 1.93 to 3.15 for Al and from −2.94 to −1.66 for O. A flat surface's strongest phonon polariton, at which the permittivity is −1, lies at 933 cm⁻¹, and most of its motion is that of lines of higher frequency than the one at 336 cm⁻¹.", "The remaining notes are on the crystal's structure and ground state.", "The ground state's band edges weren't searched for again with spin–orbit coupling, so its gap with that may be too wide."]}, "run_times": {"this_property": ["Our DFT code, r²SCAN DFPT Γ-point phonons, permittivity and Born charges with their ground state (56 atoms, 3×3×3 k-mesh): 25 min on 16 vCPUs (AMD EPYC)."]}}